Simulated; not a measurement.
{"material": "amorphous Zn₆₅In₃₀Ga₅ oxide", "nominal_atomic_percent": {"Ga": 2.3, "In": 13.79, "O": 54.02, "Zn": 29.89}, "how_its_cells_were_made": "The learned potential PET-MAD-S 1.6 cooled 6 melts of about 99 atoms (starting temperature 2900 to 3200 K) at 63 to 71 K/ps, with its pressure corrected to DFT's, to 45% of their starting temperature, and then to 300 K in a few ps. VASP, in r²SCAN+rVV10 without spin, then relaxed each glass's atoms and volume at 0 K. Springs kept the hot anions from pairing. So fast a quench leaves more disorder than a real glass has, and the composition may really crystallise or unmix.", "cell": "Number 1 of 6. One cell's values scatter about the glass's.", "atoms_in_the_cell": {"Ga": 2, "In": 14, "O": 54, "Zn": 30}, "structure": {"method": "A learned potential's quench, last relaxed in r²SCAN+rVV10 by our DFT code.", "cubic_cell_side_angstrom": 10.806, "positions_angstrom": {"Ga": [[1.27, 3.81, 4.63], [6.81, 8.34, 4.22]], "In": [[2.77, 9.18, 3.37], [10.35, 5.03, 2.17], [10.28, 2.82, 10.03], [3.41, 5.21, 7.34], [6.43, 0.82, 5.54], [4.73, 3.24, 2.18], [2.8, 10.81, 0.5], [3.73, 7.98, 9.35], [6.18, 0.36, 10.25], [9.51, 9.92, 5.42], [10.51, 4.86, 6.94], [6.78, 6.08, 7.13], [7.72, 3.0, 1.07], [5.71, 0.26, 2.53]], "O": [[10.57, 4.62, 8.97], [5.98, 1.79, 1.05], [1.36, 2.06, 10.39], [10.14, 0.26, 3.85], [3.32, 1.67, 1.82], [10.45, 3.18, 5.41], [9.26, 4.38, 0.44], [10.35, 7.35, 9.47], [4.95, 6.79, 7.98], [3.28, 9.14, 7.45], [9.31, 1.61, 0.67], [3.97, 0.77, 9.74], [7.6, 7.19, 10.52], [8.21, 2.73, 3.07], [3.76, 3.69, 8.94], [2.56, 6.18, 9.06], [5.89, 7.22, 5.36], [1.69, 4.32, 6.47], [8.12, 10.26, 9.55], [6.58, 7.51, 2.55], [5.39, 4.72, 3.63], [7.92, 10.64, 6.49], [0.93, 8.47, 4.02], [7.4, 4.92, 8.87], [4.63, 6.71, 0.04], [2.2, 8.96, 10.49], [0.79, 6.29, 0.99], [8.48, 5.08, 6.16], [4.24, 9.72, 1.82], [1.93, 1.26, 7.27], [2.63, 2.66, 4.38], [6.83, 1.93, 8.93], [5.28, 4.36, 6.73], [7.1, 10.13, 1.24], [0.47, 3.11, 2.56], [3.13, 4.43, 1.34], [1.1, 5.43, 3.73], [9.77, 8.97, 1.21], [4.85, 1.23, 6.89], [8.06, 7.7, 7.52], [2.74, 10.64, 4.88], [10.77, 9.74, 7.01], [1.5, 10.51, 2.14], [7.35, 2.67, 5.97], [9.59, 2.2, 8.1], [5.47, 9.38, 9.28], [10.65, 6.81, 6.25], [3.56, 7.27, 2.92], [5.39, 1.87, 3.93], [6.0, 9.97, 4.3], [6.29, 4.53, 1.11], [8.76, 5.52, 3.39], [8.63, 8.37, 4.38], [3.16, 6.63, 5.71]], "Zn": [[10.69, 9.52, 2.79], [4.89, 7.86, 1.55], [2.08, 1.14, 3.35], [1.88, 2.91, 1.24], [4.38, 10.59, 8.08], [1.36, 6.93, 5.07], [6.29, 5.76, 10.35], [4.43, 6.19, 4.33], [2.31, 6.02, 2.18], [9.15, 6.62, 4.98], [7.87, 3.33, 7.78], [4.43, 7.98, 6.46], [8.38, 0.66, 8.13], [9.86, 1.76, 2.76], [8.58, 3.63, 4.72], [9.99, 8.06, 7.72], [3.3, 1.55, 5.79], [7.88, 8.28, 1.26], [0.25, 1.97, 6.84], [3.59, 5.04, 10.37], [8.96, 10.56, 0.46], [7.27, 8.54, 9.04], [8.96, 5.91, 9.8], [1.79, 10.06, 6.57], [5.79, 3.52, 5.08], [5.32, 2.84, 8.12], [0.88, 5.96, 9.83], [2.64, 2.08, 8.94], [0.45, 8.28, 0.13], [6.95, 5.56, 2.66]]}}, "density": {"method": "The volume that VASP's r²SCAN+rVV10 gave after the learned potential's quench.", "known_error": "It was 4% from the measured density (root mean square) in 45 oxide glasses and dense films.", "g_per_cm3": 6.02}, "thermal_conductivity": {"method": "Calculated by the harmonic theory of Allen and Feldman, in r²SCAN+rVV10 without spin, by our plane-wave PAW DFT code. That relaxed the cell's atoms again at its volume, to 0.003 eV/Å, and found its force constants by perturbation theory, at 500 eV and Γ. They were interpolated to 4×4×4 wavevectors, with the long-ranged forces of the Born charges. A mode's diffusivity sums its couplings to the others by the heat flux, and we gave that sum's delta function a Gaussian's standard deviation of 0.94 meV, which is four spacings of the lower half of the modes. The modes have Bose–Einstein statistics, and the structure is frozen at every temperature. Anharmonicity, the long free paths of sound waves, any electrons' heat and a film's interfaces are left out.", "known_error": "It usually reads low, and it failed its check on films. For about 55 bulk oxide glasses at room temperature, it gave a median 0.8 of the measured value, and 0.65 to 1.1 for eight in ten. About a quarter of those were measured as diffusivities, which we multiplied by our own heat capacities. For 19 oxide and nitride films the median was 0.8 too, but that range was 0.5 to 1.6, and it predicted the changes between one laboratory's films no better than assuming none. In–Zn and In–Ga–Zn oxides read 0.45 to 0.75, and no oxide of Hf or Zr could be checked. Other temperatures are nearly unchecked, and the cold values can be much lower still, as Si₃N₄'s was at 100 K.", "at_300_k_w_per_m_k": 0.775, "along_x_y_and_z_at_300_k_w_per_m_k": [0.778, 0.772, 0.775], "by_temperature_w_per_m_k": {"100 K": 0.465, "150 K": 0.593, "200 K": 0.678, "250 K": 0.736, "300 K": 0.775, "400 K": 0.822, "500 K": 0.846, "600 K": 0.861}}, "dielectric_response": {"method": "Perturbation theory in r²SCAN+rVV10 by our DFT code, on a shifted 2×2×2 mesh, with the ions' part from the harmonic modes at Γ. One soft mode can dominate that part in a cell.", "known_error": "These weren't themselves checked against measurements. In 356 oxide cells both constants were a median 2% above those of a method in VASP, whose static constant erred by about 25% against measured oxides. That one was 1.6 to 1.8 times too high for five of nine films with much La or Zr, and only 0.4 to 0.6 of the four highest measured constants, those of Nb₂O₅, SrTa₂O₆, LaLuO₃ and a bismuth borate.", "electronic_dielectric_constant": 4.39, "static_dielectric_constant": 13.0, "mean_born_charges_e": {"Ga": 2.88, "In": 3.15, "O": -2.09, "Zn": 2.1}}, "run_times": ["r²SCAN+rVV10 relaxation, perturbation theory with a field and Allen–Feldman sums in our DFT code (100 atoms): 613 s on 16 vCPUs (AMD EPYC)."]}